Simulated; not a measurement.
{"formula": "RbNaZn2P2", "space_group": "P-3m1", "property": "point defect", "of": {"defect": "Li on Zn's site"}, "method": {"name": "r²SCAN supercell at one k-point, searched from several starting structures in PBEsol, corrected for its size, and set against HSE06's band edges", "program": "VASP 6.6.1, with our DFT code for the band edges and the permittivity, and pydefect 0.10.1 for the correction", "known_error": "Twenty-four acceptors' levels were 0.26 eV from measured ones on average, and mostly too deep; formation energies were 0.5 eV off for Schottky and Frenkel pairs, nearly all in halides, and a like calculation of neutral oxygen vacancies was 0.8 eV off."}, "notes": ["Charges from +1 to −1 were calculated, in a supercell of 54 atoms whose images lie 11.9 Å apart. There, at one mean-value k-point, away from Γ, VASP relaxed eight defect structures with PBEsol, and then, with r²SCAN, the best at each charge that the defect held. A relaxation stops, often at its first step in the second functional, once it is predicted to gain under 4 meV more in the first or 8 meV in the second, and that gain is counted. One that runs out of steps may have up to 50 meV left. The size correction (after Kumagai and Oba) uses a static permittivity of 8.8 to 13.1 by axis.", "Only the nearest neighbours are listed, so longer bonds may be left out.", "The remaining notes are on the crystal's structure and ground state.", "The gap in r²SCAN is typically 20 to 30% too narrow, by our tests."], "caution": "Some of these results are doubtful; see the notes after them.", "values": {"host_band_gap_eV": 1.61, "stable_charges": [0, -1], "further_charges_may_be_stable": true, "transition_levels": [{"charges": "0/-1", "above_valence_band_eV": null, "below_conduction_band_eV": null}], "formation_energy_with_fermi_level_at_valence_band_top_eV": {"0": null, "-1": 1.32}, "formation_energy_with_fermi_level_in_mid_gap_eV": 0.51, "growth_for_these_energies": {"favours_the_defect": "most", "chemical_potentials_from_elements_at_0_K_eV": {"Li": -0.85, "Zn": -0.56}, "in_equilibrium_with": ["solid RbZnP (structure by analogy)", "solid Li₃P from the Materials Project", "solid Rb₂P₃ from the Materials Project", "solid Na₁₁Zn₂P₅ (structure by analogy)"]}}, "structure": {"cell": {"a": 4.046, "c": 9.678}, "sites": [["Rb", "1a", 0, 0, 0], ["Na", "1b", 0, 0, 0.5], ["Zn", "2d", "1/3", "2/3", 0.2854], ["P", "2d", "1/3", "2/3", 0.7206]], "relaxed_in": "r²SCAN", "starting_structure": "a calculated one from the Open Quantum Materials Database"}, "ground_state": {"method": "r²SCAN", "program": "our DFT code", "energy_above_hull_meV_per_atom": 0, "magnetic_order": "none"}, "notes_on_the_results": {"notes": ["Aligned by the mean electrostatic potential, HSE06's valence-band top lies 0.30 eV below r²SCAN's, and its conduction-band bottom level with r²SCAN's, whose gap is 1.31 eV with the supercell's settings. Unless it is said below, a deep level stays put while those edges move, so its depth changes by that edge's shift.", "The level (0/−1) isn't settled: at a charge of 0, the search for a trapped hole found only one that has at most a quarter of its orbital on any one atom, and whose depth this method can't give. Such a carrier can still be a small polaron that one atom shares with its neighbours. By r²SCAN or r²SCAN+rVV10, with the self-interaction taken out, most that we examined had over two thirds of their orbital on seven atoms. It isn't known whether the defect can turn positive.", "At a charge of −1, it has 3 P at 2.37 Å, where Zn had 3 P at 2.34 Å.", "These further numbers aren't settled. A state at a charge of 0 isn't counted, since a carrier might trap itself more deeply. If it is counted, then by r²SCAN's own states, at +1, 0 and −1, (0/−1) lies 0.08 eV inside the valence band. A carrier in a wide orbital is counted from its band edge there, and moves with it from r²SCAN to HSE06. The energy of a hole in a wide orbital depends on the cell. At its one k-point, the perfect crystal's highest filled level lies 0.45 eV below the valence-band top. At a charge of 0 the search for a trapped hole found one that is bound by 0.34 eV, but only 20% of it lies on its leading atom. The distortion that traps the hole costs 0.28 eV, so that its light would peak at 0.99 eV.", "These numbers aren't settled, and are only for information. With the Fermi level at the valence-band top, the formation energy came out at 1.27 eV or less at a charge of 0. A bound isn't a run's energy, but that of the next charge with a weakly bound carrier added.", "With the Fermi level at the valence-band top, the formation energy is 1.88 eV at a charge of +1. By these runs that charge is never stable, and in a larger cell the defect may not keep it.", "With the Fermi level less than 0.30 eV below the conduction-band bottom its energy is below zero, so it would form until it had pushed the Fermi level back."]}, "run_times": {"this_property": ["Our DFT code, r²SCAN single point (6 atoms, 72 k-points): 6 s on 4 vCPUs (Intel Xeon).", "Our DFT code, HSE06 single point with band energies (6 atoms, 144 k-points, bands at 4 k-points): 75 s on 16 vCPUs (Intel Xeon).", "Our DFT code, r²SCAN single point with band energies (6 atoms, 144 k-points, bands at 4 k-points): 6 s on 4 vCPUs (Intel Xeon).", "Our DFT code, r²SCAN DFPT Γ-point phonons, permittivity and Born charges with their ground state (6 atoms, 243 k-points, 576-point k-mesh for the density and further k-points of its own for the field's response): 56 s on 16 vCPUs (Intel Xeon).", "pydefect, finite-size charge corrections, 11 runs: 1 to 4 s each on 4 vCPUs (AMD EPYC), summing to 22 s.", "Its runs, timed or not, include those on the perfect crystal, and any on an element, but not those behind its hull of competing phases."]}}